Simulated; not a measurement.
{"fragment": "NH2", "formula": "H2N", "covered_by": "Cl*, 7 in the cell, or 7.0 a nm²", "face": "Rh(111)", "about": "Part of a network of reactions for the thermal atomic layer deposition of Rh on itself. The slab was cut from the crystal at rev-vdW-DF2's lattice (a = 3.811 Å), and is 6.6 Å thick, with its lowest 50% of atoms held. In rev-vdW-DF2's tests of this slab with Cl, CO and an adatom, a finer k-mesh than the energies' moved an energy of adsorption by up to 0.01 eV (0.6%), a wider cell (where the site was the same) by 0.04 eV (2.1%), and more held layers by 0.06 eV (3.0%), where the percentages are of those energies' mean size. The clean slab has no moment in rev-vdW-DF2, but r²SCAN+rVV10 has a magnetic state that is 3 meV an atom lower, which isn't used.", "method": "Plane-wave PAW DFT in our DFT code. rev-vdW-DF2 made the structures and vibrations, from starts that learned potentials proposed, and r²SCAN+rVV10, optB88-vdW and RPBE are single points on those structures. optB88-vdW is close kin to rev-vdW-DF2, so their agreement shows little. RPBE has no dispersion, so it binds large fragments too weakly, to the slab and to each other. A star marks what is adsorbed. Energies are electronic, with no zero-point energy unless they say so. PET-MAD ran with D3 dispersion. The slab is Rh64, with its lowest 32 atoms held, in a cell of 1.01 nm² by 22.5 Å, with a dipole correction. Its k-mesh is 2×2 shifted for structures and 3×3 shifted for energies, which are extrapolated from a Gaussian smearing of 0.2 eV. Each energy had a search for lower electronic states. rev-vdW-DF2's also tested for a magnet, and the other methods have spin only where it found one. In a bond or a structure the slab's atoms are marked (s) and the layer's (l), and z is from the slab's highest atom under the layer alone. Atoms count as bonded within 1.22 times the sum of their covalent radii plus 0.1 Å, and hollows of different stacking aren't told apart. Wavenumbers are with the slab held still, so by the reduced mass the stretch of a bond to one of its atoms is too low, by up to about half where that atom is much the lighter. The layer is held still too, so the stretch of a heavy atom's bond to one of its light atoms can be several times too low. The layer's copies are spectators, and whatever the equation names is added to them. Every structure has that same count, which stay whole on the slab but are arranged anew, and its energy is taken against the layer alone, as its own search arranged it, which needn't be the lowest way. What is added can squeeze the spectators into the rest of a small cell, which can cost more than on a wide face at this coverage. Only a metal atom that is added, bare or in a complex, may bond to spectators, and not if one of its ligands is their like. Any other bond to one counts as another species, and so as another step. Whether such a layer would form, or last at a process's temperature, isn't tested here.", "the_layer_alone_in_rev-vdW-DF2": {"copies_by_their_bonds": {"Cl to 2 Rh": 5, "Cl to 3 Rh": 2}}, "known_errors": ["Against 9 binding energies of H, O and small molecules on Ru, Rh and Ir, derived from measurements, the mean absolute error was 0.33 eV (29% of the mean size) in rev-vdW-DF2, 0.49 (43%) in r²SCAN+rVV10, 0.33 (29%) in optB88-vdW and 0.29 (25%) in RPBE. In rev-vdW-DF2, all of them were too strong. RPBE's error is mostly that of NH₃ and two alkanes, which it binds too weakly or not at all. In rev-vdW-DF2, 7 differences between them of over 0.2 eV (0.61 on average) were 25% off, and 100% had the right sign. So rev-vdW-DF2 missed our pass mark (0.2 eV and 25%, with differences under 50% off and 85% right in sign). Trends between faces are barely tested. No measured case had a halogen, a precursor or a large ligand, or was on Mo or a compound.", "That check is of clean faces. Among spectators only two values were checked, water's binding among O on Ru and CO's barrier to burning among O on Rh (with 0.44 of a layer, against the measured 0.5), and the mean absolute error was 0.18 eV (20% of the mean size) in rev-vdW-DF2, 0.33 (37%) in r²SCAN+rVV10, 0.18 (21%) in optB88-vdW and 0.27 (30%) in RPBE. These are too few for a pass.", "A lower arrangement may exist. A fragment that is no step's reactant has seldom had such a start.", "Of 161 random states and tops on covered faces, a search twice as long from another seed found one lower by over 0.1 eV for 29 (18%), by 1.12 eV at most, and only a higher one for 25. It found one for 1 of the 2 that had none.", "In 14 random cases with no spin in the narrower cells, VASP's r²SCAN+rVV10 gave the saddles' heights over their two ends within 0.008 eV of this program's on average (1.0% of their mean size), and 0.04 eV at worst."], "search": "The learned potential PET-MAD relaxed 56 starts, and then 32 changes to the lowest. Some were set aside, as it bonded to a spectator (6 starts). Another learned potential relaxed the lowest again. DFT relaxed 5 of the proposed structures.", "reaction": "NH3(g) → NH2* + 0.5 H2(g)", "its_energy_eV": {"covered": {"rev-vdW-DF2": 0.1, "r²SCAN+rVV10": 0.08, "optB88-vdW": 0.05, "RPBE": 0.71, "range": "0.66 eV, 281% of their mean size (0.05 eV without RPBE)", "signs": "agree"}, "clean": {"rev-vdW-DF2": -0.48, "r²SCAN+rVV10": -0.57, "optB88-vdW": -0.48, "RPBE": 0.08}}, "rise_from_the_clean_face_eV": {"rev-vdW-DF2": 0.58, "r²SCAN+rVV10": 0.66, "optB88-vdW": 0.53, "RPBE": 0.64, "range": "0.13 eV, 22% of their mean size (0.13 eV without RPBE)", "signs": "agree"}, "in_rev-vdW-DF2": {"bonded": "N to 2 Rh", "bonded_on_the_clean_face": "N to 2 Rh", "bonds_to_the_slab_Å": {"N1–Rh(s)": [2.01, 2.06]}, "own_bonds_Å": {"N1–H2": 1.03, "N1–H3": 1.03}, "bader_charge_e": -0.13, "bader_charges_e": {"N1": -0.94, "H2": 0.4, "H3": 0.42}, "work_function_eV": {"the_layer_alone": 5.65, "with_it": 5.64}, "wavenumbers_cm-1": "279 364 520 717 744 842 1476 3193 3360", "to_the_nearest_spectators_Å": ["H3–Cl(l) 2.19", "H2–Cl(l) 2.72", "H2–Cl(l) 2.83"], "structure_Å": "N1 0.00 0.00 1.67; H2 0.07 -0.86 2.22; H3 0.05 0.83 2.28; Rh(s) -1.53 0.15 0.30; Rh(s) 1.09 0.13 -0.01; Cl(l) 0.26 3.02 2.23; Cl(l) -0.86 -3.41 1.99; Cl(l) 2.71 -1.88 2.28"}, "run_times": ["a search for a fragment's layers with the learned potential PET-MAD (80 atoms): 1,320 s on 16 vCPUs (AMD EPYC).", "anneals by molecular dynamics, and relaxations with a learned potential, and not DFT (71 atoms): 82 s on one shared H100.", "relaxations with a learned potential, and not DFT, 2 runs (71 to 74 atoms): 2 s each on one shared H100.", "rev-vdW-DF2 relaxation of a slab in our DFT code, 10 runs (71 to 74 atoms): 32 to 190 s each on 16 vCPUs (AMD EPYC, Intel Xeon).", "rev-vdW-DF2 single point on a slab in our DFT code, with a search for lower electronic states, 3 runs (71 to 74 atoms): 17 to 670 s each on 16 vCPUs (AMD EPYC, Intel Xeon).", "a search for a fragment's poses with the learned potential PET-MAD (67 atoms): 59 s on 16 vCPUs (AMD EPYC).", "a search for a fragment's poses among spectators with the learned potential PET-MAD (74 atoms): 171 s on 16 vCPUs (AMD EPYC).", "r²SCAN+rVV10 single point on a slab in our DFT code, with a search for lower electronic states, 2 runs (71 to 74 atoms): 145 to 302 s each on 16 vCPUs (AMD EPYC, Intel Xeon).", "optB88-vdW single point on a slab in our DFT code, with a search for lower electronic states, 2 runs (71 to 74 atoms): 50 to 63 s each on 16 vCPUs (AMD EPYC).", "RPBE single point on a slab in our DFT code, with a search for lower electronic states, 2 runs (71 to 74 atoms): 36 to 42 s each on 16 vCPUs (AMD EPYC).", "rev-vdW-DF2 force constants of an adsorbate by finite differences in our DFT code (74 atoms): 195 s on 16 vCPUs (AMD EPYC)."]}